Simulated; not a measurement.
{"formula": "Ba3CaSn2", "space_group": "Ibam", "property": "electric field gradients and quadrupole couplings", "method": {"name": "r²SCAN", "program": "dft", "known_error": "In our tests on 74 crystals, 83 quadrupole couplings of various elements lay typically 10% from the measured ones, and within 25% four times in five, though small ones can be far off."}, "notes": ["The gradients are for atoms at rest. Vzz is the tensor's principal value of largest size. A coupling is the size of eQVzz/h, for the isotope's tabulated quadrupole moment Q (Stone, IAEA, INDC(NDS)-0833, 2021). A site's number counts its element's sites in the structure's order.", "Spin–orbit coupling is left out, which can move the gradients at and beside Sn. In our tests it moved some heavy elements' by next to nothing, and Bi's in Bi₂Se₃ by over half."], "caution": "The crystal's structure or ground state is in some doubt; see the notes after the results.", "structure": {"cell": {"a": 7.947, "b": 17.17, "c": 7.553}, "sites": [["Ba", "4a", 0, 0, 0.25], ["Ba", "8j", 0.2141, 0.3167, 0], ["Ca", "4b", 0.5, 0, 0.25], ["Sn", "8j", 0.2264, 0.6164, 0]], "relaxed_in": "r²SCAN", "starting_structure": "a calculated one from the Alexandria database"}, "values": {"sites": {"Ba1": {"Vzz_1e21_V_per_m2": 10.4, "asymmetry": 0.41, "Vzz_axis": "along c (towards a neighbouring Ba)", "isotope": "137Ba", "quadrupole_coupling_size_MHz": 59.2, "highest_NQR_line_MHz": 30.4}, "Ba2": {"Vzz_1e21_V_per_m2": 7.69, "asymmetry": 0.19, "Vzz_axis": "at 44° to its shortest bond (to Sn)", "isotope": "137Ba", "quadrupole_coupling_size_MHz": 43.9, "highest_NQR_line_MHz": 22.1}, "Ca": {"Vzz_1e21_V_per_m2": 0.42, "asymmetry": 0.65, "isotope": "43Ca", "quadrupole_coupling_size_MHz": 0.416, "highest_NQR_line_MHz": 0.085}, "Sn": {"Vzz_1e21_V_per_m2": 4.44, "asymmetry": 0.14}}}, "ground_state": {"method": "r²SCAN", "program": "dft", "energy_above_hull_meV_per_atom": 58, "magnetic_order": "none"}, "notes_on_the_results": {"notes": ["The remaining notes are on the crystal's structure and ground state.", "In r²SCAN, a gap as narrow as this crystal's is often half the real one, or less."]}, "run_times": {"this_property": ["r²SCAN single point with electric field gradients (12 atoms, 75 k-points): 16 s on 4 vCPUs (AMD EPYC)."]}}